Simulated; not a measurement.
{"formula": "SrIn2O4", "space_group": "Pnma", "property": "relaxed structure and ground state", "method": {"name": "rev-vdW-DF2", "program": "VASP 6.6.1", "in_general": "The crystal is relaxed with density functional theory in VASP, a plane-wave PAW code, using rev-vdW-DF2, a nonlocal van der Waals functional, with spin. DFT starts from a learned potential's guess (PET-MAD or PET-OMat) where that lies near the starting structure, and from the starting structure too where the guess goes far. A few collinear magnetic orders are tried wherever a moment survives, and the relaxation keeps the starting symmetry unless such an order lowers it. All this is at 0 K, for perfectly ordered crystals, without zero-point energy, spin–orbit coupling or a Hubbard U. VASP gives the energies, forces and stresses, and our own optimiser moves the atoms and the cell, with the stress corrected for the finite cutoff."}, "structure": {"cell": {"a": 9.876, "b": 3.298, "c": 11.562}, "sites": [["Sr", "4c", 0.2443, 0.25, 0.1524], ["In", "4c", 0.0704, 0.25, 0.389], ["In", "4c", 0.081, 0.25, 0.8936], ["O", "4c", 0.0815, 0.25, 0.5749], ["O", "4c", 0.293, 0.25, 0.8315], ["O", "4c", 0.3781, 0.25, 0.5216], ["O", "4c", 0.4773, 0.25, 0.2825]], "relaxed_in": "rev-vdW-DF2", "starting_structure": "a measured one from the Crystallography Open Database", "before_relaxation": {"space_group": "Pnma", "cell": {"a": 9.809, "b": 3.265, "c": 11.449}, "sites": [["Sr", "4c", 0.2447, 0.25, 0.1528], ["In", "4c", 0.0708, 0.25, 0.3889], ["In", "4c", 0.0804, 0.25, 0.8936], ["O", "4c", 0.083, 0.25, 0.571], ["O", "4c", 0.296, 0.25, 0.827], ["O", "4c", 0.379, 0.25, 0.519], ["O", "4c", 0.477, 0.25, 0.278]]}}, "values": {"volume_Å3_per_atom": 13.45, "density_g_per_cm3": 6.72, "formation_energy_eV_per_atom": -2.134, "band_gap_eV": 1.91, "least_direct_gap_eV": 1.94, "magnetic_order": "none"}, "measured": ["Measured at an unlisted temperature: a = 9.809 Å, b = 3.265 Å and c = 11.449 Å (Zeitschrift für anorganische und allgemeine Chemie, 1973; COD 2002261). The relaxed volume is 2.7% larger. In the measured cell, the relaxed fractional coordinates put every atom within 0.06 Å of its measured place."], "notes_on_the_results": {"notes": ["Relaxed SrIn₂O₄: space group Pnma, 28 atoms in the primitive cell, 13.45 Å³ per atom, 6.72 g/cm³", "Neighbours: Sr has 8 O at 2.54 to 2.75 Å. In1 and In2 have 6 O at 2.15 to 2.27 Å [InO₆ octahedron, angles 81 to 105°]. O1, O2 and O3 have 3 In at 2.15 to 2.27 Å and 2 Sr at 2.54 to 2.67 Å. O4 has 3 In (2 at 2.17 and 1 at 2.19 Å) and 2 Sr at 2.74 and 2.75 Å. The shortest Sr–In distance is 3.23 Å, Sr–Sr 3.30 Å and In–In 3.30 Å.", "Formation energy: −2.134 eV per atom, from fcc Sr (space group Fm-3m), tetragonal In (space group I4/mmm) and O₂ molecules.", "Magnetism: no moments survive from a start with parallel spins.", "Band gap (rev-vdW-DF2): 1.91 eV, indirect, from a point near k = (0.44, 0.15, 0.44) to Γ. The least direct gap is 1.94 eV, at Γ. Here k is in the reciprocal axes of the conventional cell."]}, "run_times": {"this_calculation": ["VASP, rev-vdW-DF2 single point, 2 runs (28 atoms): 4.4 min (12 k-points, spin-polarised, light settings) and 6.6 min (81 k-points) on 32 vCPUs (AMD EPYC).", "The learned potential PET-OMat, finite-difference Hessian to precondition DFT's relaxation (28 atoms): 12 s on 4 vCPUs (AMD EPYC).", "VASP, rev-vdW-DF2 relaxation (28 atoms, 12 k-points, 4 steps): 10 min on 32 vCPUs (AMD EPYC).", "VASP, rev-vdW-DF2 single point with band energies (28 atoms, 24 k-points, bands at 99 k-points): 22 min on 32 vCPUs (Intel Xeon).", "Together these used 23 vCPU-hours."]}}